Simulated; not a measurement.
{"material": "amorphous SiO₂/largely crystalline HfO₂ with an oxide layer of 75% In and 25% Mg", "family": "dipole layers between amorphous silica and largely crystalline hafnia", "design": {"dopant": "Mg", "codopant": "In", "share": 75}, "added_cations_1e14_per_cm2": {"In": 5.44, "Mg": 1.81}, "method": "Learned potentials made this structure. NEP89 quenched the two films, and PET-MAD relaxed them, and then, with every mass set to 25 u, melted the middle of the stack at 5000 K, held it at 3200 K for 4.5 ps, cooled it to 1400 K in 9 ps and then to 100 K, and relaxed it. r²SCAN at 500 eV (PAW, Γ point, dipole correction) then relaxed it for up to 12 steps, towards 0.12 eV/Å. Atoms tagged 0 stayed where the potentials put them, and those tagged 2 moved as one body. The undoped stacks' and crystalline oxides' values were calculated beforehand in the DFT code, with the same PAW files. A threshold shift is the vacuum step of a blank, which is the same stack with a layer of HfO₂, less this stack's.", "check_against_measurements": "This method missed its check: for six elements, differences between mean shifts were 0.32 V off, where 0.25 was allowed and predicting no change gives 0.44. That supports a large change's direction, and not its size. The other quantities are unchecked. No measured shift was compared for In.", "limits": "There is no silicon channel, gate metal or fixed charge, and the layer was put at the interface by hand. The potentials have no explicit long-range electrostatics. PET-MAD's energies favour large dipoles more than r²SCAN's do, so it probably exaggerates differences between layers. The slab's free faces can set its gap. The melt's height is fixed by an assumed volume for each oxide, which the added thickness mostly repeats.", "note": "This is one small glass. Its step scatters from glass to glass by 0.6 to 1.2 V, depending on the layer, so only the mean of many is a prediction. A state's shares are as the DFT code divides it among the atoms, and another division would give other shares.", "zero_of_the_shifts": "The blank only adds HfO₂ to HfO₂, which should shift nothing, yet its vacuum step lies 0.26 ± 0.05 V from that of the stack with no layer, for an unknown cause. So the zero of these shifts is unsure by about that much, and those from the blank were mostly more negative than the measured ones.", "threshold_shift_of_all_cells_V": {"mean": -0.276, "standard_error": 0.065, "cells": 128, "mean_from_the_stack_with_no_layer": -0.012}, "r2SCAN": {"vacuum_step_hafnia_less_silica_eV": -1.616, "slab_gap_eV": 2.481, "highest_filled_state_shares": {"O": 0.94, "Si": 0.0, "Hf": 0.05, "In": 0.0, "Mg": 0.01}, "lowest_empty_state_shares": {"O": 0.52, "Si": 0.04, "Hf": 0.05, "In": 0.38, "Mg": 0.01}, "threshold_shift_V": -0.289, "largest_force_left_eV_per_angstrom": 0.034, "dopants": {"In": {"effective_coordination_number": 4.32, "oxygen_bond_angstrom": 2.13, "share_of_its_oxygens_on_Si": 0.5, "share_of_its_oxygens_on_Hf": 0.55}, "Mg": {"effective_coordination_number": 3.91, "oxygen_bond_angstrom": 1.985, "share_of_its_oxygens_on_Si": 0.71, "share_of_its_oxygens_on_Hf": 0.43}}, "Si_O_Si_bridges": 40, "oxygens_on_one_Si": 16, "O_O_bonds": 0}, "structure_from_the_learned_potentials": {"cell_angstrom": [10.5, 10.5, 29.0], "elements": "O O O O O Si O Si O O O O Si O Si O Si O Si O O O O Si O Si Si Si O Si O O O Si O Si Si O Si Si O O Si O O Si O Si O O O O O O O Si Si O O O O Si O O O O O O Si O O Si O Hf O O O O Hf Hf O O Hf O O Hf O O Hf O Hf O O O O O Hf O Hf O O O O O O O Hf O O O Hf Hf Hf O O Hf O Hf Hf O O O Hf Hf Hf O O O O O O Hf Hf Hf O O Hf O O O O O O Hf O O In O In O In In O Mg O O O In Mg O In O O", "tags": "0001011101010110011000000001011011100000001011011100110001011111101111011222212112112211212122221211222212212112211212122211112221121112111112121111111111111111111", "positions_angstrom": [[1.98, 3.914, 7.972], [7.871, 2.614, 8.089], [5.545, 5.747, 6.594], [5.297, 7.958, 10.463], [4.013, 0.08, 6.013], [2.532, 2.379, 11.39], [3.524, 6.163, 9.751], [9.874, 1.494, 14.224], [9.98, 6.447, 5.212], [4.827, 3.183, 14.439], [4.756, 4.007, 8.361], [9.06, 9.194, 11.52], [0.583, 4.335, 8.701], [7.317, 0.802, 11.709], [10.026, 6.601, 15.621], [0.914, 9.46, 8.951], [7.845, 2.907, 6.474], [1.299, 3.099, 12.16], [2.219, 10.278, 9.539], [8.814, 4.104, 5.953], [8.344, 1.584, 5.639], [6.611, 7.559, 8.271], [1.002, 4.284, 5.558], [5.262, 9.753, 6.63], [1.362, 9.98, 6.437], [8.335, 0.04, 6.161], [10.143, 5.045, 6.052], [4.219, 1.748, 13.953], [5.351, 8.254, 6.006], [6.344, 3.702, 14.212], [2.943, 1.428, 14.923], [2.798, 0.661, 8.265], [9.177, 2.129, 12.896], [8.2, 10.304, 10.74], [3.679, 1.841, 12.441], [9.176, 7.733, 5.85], [5.084, 4.227, 6.792], [10.095, 8.07, 7.147], [2.203, 3.553, 6.384], [0.196, 9.522, 7.502], [6.27, 3.27, 6.224], [4.989, 9.603, 8.217], [1.86, 0.239, 14.754], [9.394, 0.018, 7.416], [9.112, 0.819, 9.861], [4.224, 4.631, 9.793], [2.123, 1.965, 6.079], [3.698, 7.544, 10.646], [7.162, 9.621, 9.732], [6.344, 5.328, 14.097], [6.756, 10.362, 6.501], [8.835, 9.25, 5.232], [3.528, 7.204, 12.222], [9.744, 5.385, 16.675], [10.26, 2.956, 8.874], [2.582, 0.539, 6.666], [6.294, 7.138, 6.723], [2.977, 8.953, 10.191], [7.734, 7.048, 6.042], [5.522, 4.81, 10.729], [8.291, 3.098, 10.642], [7.86, 2.305, 11.992], [6.759, 3.24, 12.697], [10.283, 2.719, 15.158], [2.059, 0.966, 10.648], [10.331, 5.324, 7.654], [3.259, 3.473, 10.424], [0.777, 5.178, 10.014], [8.871, 2.328, 9.32], [1.159, 0.056, 16.178], [3.7, 4.014, 5.975], [5.976, 8.719, 9.187], [3.554, 7.732, 18.0], [1.812, 7.34, 22.261], [5.31, 0.657, 23.788], [0.062, 0.97, 21.962], [5.309, 3.464, 23.726], [3.916, 5.262, 18.48], [8.813, 2.09, 22.256], [1.626, 0.848, 18.085], [3.486, 10.299, 17.704], [1.81, 0.657, 23.783], [3.376, 3.6, 19.554], [8.71, 10.073, 19.983], [5.314, 8.717, 23.734], [5.313, 7.341, 22.265], [1.815, 10.069, 19.694], [5.301, 0.581, 14.306], [3.563, 10.006, 23.36], [1.571, 4.776, 19.399], [0.064, 10.008, 23.358], [9.016, 7.852, 16.172], [3.562, 0.971, 21.968], [8.812, 5.904, 23.786], [5.307, 5.903, 23.788], [7.066, 8.749, 21.783], [3.631, 9.104, 19.551], [0.062, 6.223, 21.966], [0.029, 3.373, 19.652], [5.407, 7.803, 15.832], [1.81, 5.904, 23.781], [3.562, 6.224, 21.966], [1.808, 3.464, 23.721], [7.061, 6.225, 21.973], [3.357, 2.335, 18.055], [3.555, 3.494, 21.771], [0.059, 4.753, 23.35], [6.707, 5.538, 19.239], [0.062, 8.744, 21.78], [7.087, 8.026, 18.142], [8.581, 6.495, 18.253], [3.558, 4.754, 23.352], [5.311, 2.089, 22.259], [8.816, 2.419, 20.218], [5.324, 2.751, 19.936], [7.063, 10.007, 23.364], [7.034, 5.867, 16.792], [1.811, 2.089, 22.252], [7.047, 9.144, 19.784], [1.815, 8.715, 23.729], [8.81, 3.465, 23.724], [0.057, 3.495, 21.767], [7.062, 6.975, 15.152], [9.128, 7.442, 12.464], [10.389, 8.998, 19.668], [10.38, 10.209, 18.125], [7.06, 3.498, 21.773], [7.062, 0.975, 21.974], [8.814, 8.716, 23.738], [5.241, 7.677, 20.023], [6.177, 0.179, 16.832], [7.06, 4.754, 23.357], [7.263, 3.65, 19.623], [1.975, 6.508, 18.502], [8.774, 7.505, 20.094], [8.817, 0.658, 23.785], [5.446, 6.658, 18.134], [1.781, 2.274, 20.105], [9.138, 6.339, 14.279], [5.352, 10.29, 19.677], [9.09, 4.702, 19.077], [3.57, 8.747, 21.778], [1.991, 7.544, 20.132], [8.813, 7.343, 22.266], [1.09, 6.959, 15.409], [2.755, 9.38, 14.443], [4.541, 9.692, 15.921], [7.281, 2.726, 17.885], [2.114, 7.553, 13.638], [8.64, 5.816, 11.527], [9.015, 3.292, 16.672], [5.278, 1.378, 18.208], [0.658, 0.557, 13.713], [9.783, 9.77, 16.368], [0.115, 7.343, 18.296], [0.566, 6.805, 12.494], [7.158, 7.599, 13.11], [6.489, 5.961, 11.957], [6.998, 1.012, 15.303], [8.871, 0.446, 15.037], [0.163, 4.76, 11.837], [7.355, 2.983, 15.218], [0.196, 2.442, 17.914]]}, "structure_after_r2SCAN": {"cell_angstrom": [10.5, 10.5, 29.0], "elements": "O O O O O Si O Si O O O O Si O Si O Si O Si O O O O Si O Si Si Si O Si O O O Si O Si Si O Si Si O O Si O O Si O Si O O O O O O O Si Si O O O O Si O O O O O O Si O O Si O Hf O O O O Hf Hf O O Hf O O Hf O O Hf O Hf O O O O O Hf O Hf O O O O O O O Hf O O O Hf Hf Hf O O Hf O Hf Hf O O O Hf Hf Hf O O O O O O Hf Hf Hf O O Hf O O O O O O Hf O O In O In O In In O Mg O O O In Mg O In O O", "tags": "0001011101010110011000000001011011100000001011011100110001011111101111011222212112112211212122221211222212212112211212122211112221121112111112121111111111111111111", "positions_angstrom": [[1.98, 3.914, 7.972], [7.871, 2.614, 8.089], [5.545, 5.747, 6.594], [5.278, 7.945, 10.459], [4.013, 0.08, 6.013], [2.504, 2.394, 11.378], [3.507, 6.166, 9.752], [9.809, 1.581, 14.271], [9.98, 6.447, 5.212], [4.765, 3.26, 14.412], [4.756, 4.007, 8.361], [9.027, 9.248, 11.578], [0.583, 4.335, 8.701], [7.304, 0.859, 11.735], [9.972, 6.75, 15.67], [0.914, 9.46, 8.951], [7.845, 2.907, 6.474], [1.28, 3.126, 12.15], [2.211, 10.289, 9.541], [8.814, 4.104, 5.953], [8.344, 1.584, 5.639], [6.611, 7.559, 8.271], [1.002, 4.284, 5.558], [5.262, 9.753, 6.63], [1.362, 9.98, 6.437], [8.335, 0.04, 6.161], [10.143, 5.045, 6.052], [4.16, 1.813, 13.954], [5.351, 8.254, 6.006], [6.291, 3.77, 14.227], [2.874, 1.535, 14.92], [2.798, 0.661, 8.265], [9.146, 2.235, 12.932], [8.167, 10.34, 10.772], [3.642, 1.862, 12.436], [9.176, 7.733, 5.85], [5.084, 4.227, 6.792], [10.095, 8.07, 7.147], [2.203, 3.553, 6.384], [0.196, 9.522, 7.502], [6.27, 3.27, 6.224], [4.989, 9.603, 8.217], [1.797, 0.337, 14.786], [9.394, 0.018, 7.416], [9.08, 0.833, 9.869], [4.206, 4.632, 9.789], [2.123, 1.965, 6.079], [3.673, 7.553, 10.642], [7.134, 9.624, 9.778], [6.286, 5.395, 14.129], [6.756, 10.362, 6.501], [8.835, 9.25, 5.232], [3.47, 7.246, 12.222], [9.694, 5.522, 16.703], [10.26, 2.956, 8.874], [2.582, 0.539, 6.666], [6.294, 7.138, 6.723], [2.976, 8.97, 10.185], [7.734, 7.048, 6.042], [5.492, 4.811, 10.745], [8.296, 3.128, 10.648], [7.837, 2.366, 12.007], [6.744, 3.308, 12.719], [10.203, 2.803, 15.216], [2.031, 0.977, 10.644], [10.331, 5.324, 7.654], [3.244, 3.47, 10.408], [0.775, 5.17, 10.021], [8.865, 2.343, 9.326], [1.11, 0.2, 16.221], [3.7, 4.014, 5.975], [5.97, 8.717, 9.194], [3.524, 7.919, 18.042], [1.765, 7.548, 22.321], [5.263, 0.865, 23.849], [0.015, 1.178, 22.023], [5.262, 3.672, 23.787], [3.868, 5.443, 18.56], [8.766, 2.298, 22.316], [1.572, 1.012, 18.132], [3.416, 10.47, 17.759], [1.763, 0.865, 23.844], [3.324, 3.773, 19.61], [8.658, 10.244, 20.033], [5.266, 8.925, 23.795], [5.266, 7.549, 22.326], [1.764, 10.253, 19.754], [5.234, 0.655, 14.337], [3.516, 10.213, 23.421], [1.526, 4.953, 19.457], [0.017, 10.215, 23.419], [8.971, 7.982, 16.259], [3.514, 1.179, 22.029], [8.765, 6.112, 23.846], [5.26, 6.111, 23.849], [7.019, 8.957, 21.844], [3.582, 9.288, 19.611], [0.015, 6.431, 22.027], [-0.015, 3.557, 19.704], [5.365, 7.936, 15.854], [1.763, 6.111, 23.842], [3.514, 6.432, 22.026], [1.761, 3.672, 23.782], [7.014, 6.433, 22.034], [3.315, 2.515, 18.109], [3.508, 3.701, 21.832], [0.012, 4.961, 23.411], [6.671, 5.718, 19.294], [0.014, 8.952, 21.841], [7.038, 8.187, 18.194], [8.539, 6.668, 18.296], [3.511, 4.962, 23.413], [5.264, 2.297, 22.32], [8.772, 2.613, 20.278], [5.278, 2.93, 20.01], [7.016, 10.215, 23.425], [6.983, 6.011, 16.829], [1.764, 2.297, 22.313], [6.995, 9.318, 19.835], [1.768, 8.923, 23.79], [8.764, 3.673, 23.785], [0.01, 3.703, 21.828], [6.993, 7.07, 15.163], [9.089, 7.464, 12.471], [10.337, 9.172, 19.722], [10.328, 10.372, 18.177], [7.013, 3.706, 21.834], [7.015, 1.182, 22.035], [8.766, 8.924, 23.798], [5.191, 7.86, 20.084], [6.089, 0.313, 16.88], [7.013, 4.962, 23.418], [7.218, 3.83, 19.689], [1.95, 6.682, 18.567], [8.729, 7.687, 20.144], [8.77, 0.866, 23.846], [5.406, 6.825, 18.192], [1.73, 2.46, 20.162], [9.061, 6.511, 14.336], [5.302, 10.475, 19.721], [9.035, 4.862, 19.1], [3.524, 8.955, 21.839], [1.969, 7.725, 20.187], [8.766, 7.551, 22.326], [1.022, 7.126, 15.417], [2.675, 9.472, 14.477], [4.453, 9.797, 15.999], [7.208, 2.877, 17.955], [2.061, 7.631, 13.638], [8.606, 5.809, 11.573], [8.952, 3.423, 16.725], [5.249, 1.565, 18.247], [0.583, 0.638, 13.756], [9.738, 9.894, 16.423], [0.084, 7.504, 18.359], [0.515, 6.804, 12.529], [7.1, 7.637, 13.095], [6.446, 5.994, 11.958], [6.927, 1.086, 15.336], [8.8, 0.531, 15.063], [0.096, 4.755, 11.821], [7.277, 3.061, 15.267], [0.145, 2.614, 17.97]]}, "run_times": ["melt and quench of 2 cells with the learned potential PET-MAD, 64 runs (163 atoms): 2,043 to 5,865 s each on 4 vCPUs (AMD EPYC, Intel Xeon).", "r²SCAN relaxation, 128 runs (163 atoms): 87 to 713 s each on 16 vCPUs (AMD EPYC, Intel Xeon).", "HSE06 single point, 4 runs (163 atoms): 634 to 851 s each on 16 vCPUs (AMD EPYC, Intel Xeon)."]}